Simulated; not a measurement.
{"formula": "Zr4InC2Te", "space_group": "P-6m2", "property": "relaxed structure and formation energy", "method": {"name": "r²SCAN", "program": "dft", "known_error": "On alloys and other crystals with few anions or none in our tests, it missed measured formation enthalpies by 0.05 eV per atom and volumes by 1.5% on average. Its competing phases and elements may have used any of our builds. Put on one zero, their energies agreed within 0.13 meV per atom in nine of ten, but about one magnetic run in fifty ended in another state."}, "notes": ["A learned potential took the relaxation's first steps, and DFT finished it. No distortion of lower symmetry was looked for, except any that an order of spins or orbitals brings, so the crystal may be unstable against one.", "The values with spin–orbit coupling rest on a further run, with no atom moved. All the others leave it out.", "The hull is built from a list of measured and predicted phases of these elements, in the same method. Most of those were relaxed by a learned potential and then loosely by DFT, which in a few left the potential's cell as it was.", "In our tests the cohesive energies of 22 transition metals missed by 0.4 eV per atom on average, and a compound carries its elements' errors in proportion.", "The states at the Fermi level are averaged over about 0.1 eV.", "A label such as Zr1 counts that element's sites, in the structure's order.", "Our list of phases has no other structure of this formula, so none was compared."], "structure": {"cell": {"a": 3.459, "c": 14.153}, "sites": [["Zr", "2g", 0, 0, 0.3467], ["Zr", "2h", "1/3", "2/3", 0.1753], ["In", "1a", 0, 0, 0], ["C", "2i", "2/3", "1/3", 0.2598], ["Te", "1d", "1/3", "2/3", 0.5]], "relaxed_in": "r²SCAN", "before_relaxation": {"source": "a calculated one from the Open Quantum Materials Database", "space_group": "P-6m2", "cell": {"a": 3.462, "c": 14.229}, "sites": [["Zr", "2g", 0, 0, 0.3462], ["Zr", "2h", "1/3", "2/3", 0.175], ["In", "1a", 0, 0, 0], ["C", "2i", "2/3", "1/3", 0.2589], ["Te", "1d", "1/3", "2/3", 0.5]]}}, "values": {"formation_energy_eV_per_atom": -0.919, "energy_above_hull_meV_per_atom": 29, "cohesive_energy_eV_per_atom": 6.25, "band_gap_eV": 0.0, "states_at_fermi_level_per_eV_per_atom": 0.19, "unenhanced_sommerfeld_coefficient_mJ_per_K2_per_mol_of_atoms": 0.44, "density_g_per_cm3": 7.15, "volume_Å3_per_atom": 18.33, "magnetic_order": "none", "formation_energy_with_spin_orbit_eV_per_atom": -0.919, "band_gap_with_spin_orbit_eV": 0.0, "states_at_fermi_level_with_spin_orbit_per_eV_per_atom": 0.19, "dimensions_of_bonding": 3, "is_polar": false, "nearest_neighbours_Å": {"Zr–C": 2.33, "Zr–Te": 2.95, "Zr–In": 3.18}, "neighbours": {"Zr1": "3 C at 2.34 Å, 3 Te at 2.95 Å and 9 Zr (3 at 3.14 and 6 at 3.46 Å) [ZrC₃Te₃ octahedron, angles 72 to 96°]", "Zr2": "3 C at 2.33 Å, 9 Zr (3 at 3.14 and 6 at 3.46 Å) and 3 In at 3.18 Å", "In": "6 Zr at 3.18 Å and 6 In at 3.46 Å [anticuboctahedron]", "C": "6 Zr (3 at 2.33 and 3 at 2.34 Å)", "Te": "6 Zr at 2.95 Å and 6 Te at 3.46 Å"}, "lowest_mixture_of_other_formulas": [{"formula": "Zr3InC2", "space_group": "P6_3/mmc", "share_of_atoms": 0.75, "formation_energy_eV_per_atom": -0.916, "structure_is_from": "Alexandria"}, {"formula": "ZrTe", "space_group": "P-6m2", "share_of_atoms": 0.25, "formation_energy_eV_per_atom": -1.039, "structure_is_from": "the Materials Project"}], "energy_above_that_mixture_meV_per_atom": 29}, "notes_on_the_results": {"notes": ["Through its 3 C and 3 Te, Zr1 shares a face with 1 Zr, edges with 9 Zr, and corners with 9 Zr (Zr–C/Te–Zr 140 to 179°). Through its 3 C, Zr2 shares edges with 3 Zr, and corners with 9 Zr (Zr–C–Zr 96 to 179°). That count leaves out In.", "The formation energy is relative to ω-Zr (lower in r²SCAN than its usual form), tetragonal In, graphite and trigonal Te.", "No lower state came from starting with parallel spins."]}, "run_times": {"relaxation_and_ground_state": ["The learned potential PET-MAD, first guess at the structure, which DFT may not use (8 atoms): 13 s on 4 vCPUs (AMD EPYC).", "r²SCAN single point, 5 runs (8 atoms): from 7 s (300 k-points, light settings) to 16 s (784 k-points) on 4 vCPUs (AMD EPYC), summing to 57 s.", "r²SCAN relaxation (8 atoms, 363 k-points, 5 steps): 17 s on 4 vCPUs (AMD EPYC).", "r²SCAN single point with band energies (8 atoms, 363 k-points, bands at 144 k-points): 25 s on 4 vCPUs (AMD EPYC).", "r²SCAN single point with density of states (8 atoms, 162 k-points, 1,296-point k-mesh for the density of states): 20 s on 4 vCPUs (AMD EPYC).", "r²SCAN+SOC single point with density of states (8 atoms, 162 k-points, 1,296-point k-mesh for the density of states): 20 s on 16 vCPUs (AMD EPYC).", "Together these used 14 vCPU-minutes."]}}